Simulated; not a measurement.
{"material": "amorphous SiO₂/largely crystalline HfO₂ with an oxide layer of 50% B and 50% La", "family": "dipole layers between amorphous silica and largely crystalline hafnia", "design": {"dopant": "B", "codopant": "La", "share": 50}, "added_cations_1e14_per_cm2": {"B": 3.63, "La": 3.63}, "method": "Learned potentials made this structure. NEP89 quenched the two films, and PET-MAD relaxed them, and then, with every mass set to 25 u, melted the middle of the stack at 5000 K, held it at 3200 K for 4.5 ps, cooled it to 1400 K in 9 ps and then to 100 K, and relaxed it. r²SCAN at 500 eV (PAW, Γ point, dipole correction) then relaxed it for up to 12 steps, towards 0.12 eV/Å. Atoms tagged 0 stayed where the potentials put them, and those tagged 2 moved as one body. The undoped stacks' and crystalline oxides' values were calculated beforehand in the DFT code, with the same PAW files. A threshold shift is the vacuum step of a blank, which is the same stack with a layer of HfO₂, less this stack's.", "check_against_measurements": "This method missed its check: for six elements, differences between mean shifts were 0.32 V off, where 0.25 was allowed and predicting no change gives 0.44. That supports a large change's direction, and not its size. The other quantities are unchecked.", "limits": "There is no silicon channel, gate metal or fixed charge, and the layer was put at the interface by hand. The potentials have no explicit long-range electrostatics. PET-MAD's energies favour large dipoles more than r²SCAN's do, so it probably exaggerates differences between layers. The slab's free faces can set its gap. The melt's height is fixed by an assumed volume for each oxide, which the added thickness mostly repeats.", "note": "This is one small glass. Its step scatters from glass to glass by 0.6 to 1.2 V, depending on the layer, so only the mean of many is a prediction. A state's shares are as the DFT code divides it among the atoms, and another division would give other shares.", "zero_of_the_shifts": "The blank only adds HfO₂ to HfO₂, which should shift nothing, yet its vacuum step lies 0.26 ± 0.05 V from that of the stack with no layer, for an unknown cause. So the zero of these shifts is unsure by about that much, and those from the blank were mostly more negative than the measured ones.", "threshold_shift_of_all_cells_V": {"mean": -0.439, "standard_error": 0.071, "cells": 127, "mean_from_the_stack_with_no_layer": -0.179}, "r2SCAN": {"vacuum_step_hafnia_less_silica_eV": -3.023, "slab_gap_eV": 3.121, "highest_filled_state_shares": {"O": 0.94, "Si": 0.01, "Hf": 0.01, "B": 0.02, "La": 0.01}, "lowest_empty_state_shares": {"O": 0.4, "Si": 0.0, "Hf": 0.59, "B": 0.0, "La": 0.01}, "threshold_shift_V": 1.406, "largest_force_left_eV_per_angstrom": 0.087, "dopants": {"B": {"effective_coordination_number": 2.96, "oxygen_bond_angstrom": 1.368, "share_of_its_oxygens_on_Si": 0.42, "share_of_its_oxygens_on_Hf": 0.67}, "La": {"effective_coordination_number": 5.36, "oxygen_bond_angstrom": 2.417, "share_of_its_oxygens_on_Si": 0.27, "share_of_its_oxygens_on_Hf": 0.82}}, "Si_O_Si_bridges": 41, "oxygens_on_one_Si": 14, "O_O_bonds": 0}, "structure_from_the_learned_potentials": {"cell_angstrom": [10.5, 10.5, 29.0], "elements": "O O O O Si O Si O O O O O Si O O Si Si Si O Si Si O O O Si O Si O O Si O O O Si O O O O O Si Si O O Si O O O O O Si Si O O O O O O Si Si O Si O O O Si Si O O Si O O Si O O Hf Hf O O O O O O O O O Hf Hf O Hf O Hf Hf Hf Hf O O Hf O Hf O O O O O O O O Hf Hf O Hf Hf Hf O O O Hf O O O O O O Hf O Hf O O O O O O Hf Hf O O O Hf O O O O Hf Hf B O O B O La B O O O B O La O O O O La O La", "tags": "10110000110111101011100100001110110111110001000101110100000011100101001011211212112221121211122221221211121222221122222121121111121221211112221211111111111111111111", "positions_angstrom": [[3.462, 7.854, 10.544], [8.443, 6.073, 7.769], [6.763, 6.748, 11.898], [5.063, 9.666, 11.564], [9.724, 2.888, 8.251], [2.887, 0.908, 7.955], [4.263, 3.494, 6.923], [10.034, 6.24, 5.76], [0.607, 8.781, 10.185], [9.009, 0.163, 11.586], [4.219, 4.968, 6.256], [9.603, 6.587, 10.16], [3.718, 1.739, 9.152], [5.107, 5.813, 10.048], [2.453, 5.468, 10.26], [7.697, 0.242, 5.78], [2.166, 1.171, 11.75], [8.454, 5.959, 6.136], [6.562, 1.23, 11.828], [1.629, 5.332, 11.659], [5.643, 4.134, 13.678], [3.634, 6.554, 8.118], [2.22, 6.694, 5.954], [9.311, 2.609, 12.189], [1.938, 1.7, 6.869], [7.77, 4.581, 5.546], [6.352, 8.117, 6.04], [4.83, 7.526, 5.896], [7.576, 4.956, 10.065], [5.924, 0.277, 10.717], [5.755, 4.31, 12.065], [3.028, 2.708, 6.167], [8.918, 8.791, 8.822], [8.879, 5.494, 9.235], [8.655, 2.882, 7.063], [9.23, 1.924, 9.5], [6.602, 0.467, 15.322], [2.538, 4.945, 12.906], [3.071, 1.894, 10.614], [9.682, 1.516, 11.002], [7.491, 9.409, 8.424], [9.236, 10.458, 5.337], [0.541, 7.594, 7.854], [10.387, 7.617, 11.107], [6.641, 9.567, 5.308], [3.904, 3.24, 8.515], [10.012, 4.357, 8.885], [6.927, 9.841, 9.853], [6.643, 8.289, 7.623], [3.66, 6.429, 9.738], [6.335, 5.465, 11.042], [2.527, 10.071, 11.882], [7.672, 0.173, 7.415], [3.78, 8.15, 13.216], [0.144, 10.117, 7.622], [0.609, 8.67, 5.453], [5.844, 3.1, 6.752], [0.024, 8.908, 8.702], [0.727, 7.261, 6.254], [7.322, 1.73, 5.228], [3.286, 8.532, 14.736], [1.78, 5.034, 15.89], [0.407, 4.233, 11.496], [1.306, 0.767, 5.697], [0.179, 10.134, 5.991], [3.653, 8.925, 11.741], [0.671, 2.4, 7.67], [9.923, 3.511, 18.001], [3.73, 6.478, 6.52], [7.495, 7.1, 5.494], [5.104, 0.982, 9.482], [7.357, 3.101, 6.135], [10.052, 5.287, 20.135], [3.292, 7.007, 17.629], [7.432, 7.104, 23.344], [2.897, 6.803, 19.733], [2.754, 10.144, 18.976], [8.58, 1.854, 23.771], [3.781, 2.902, 17.354], [8.906, 3.605, 21.958], [0.122, 3.827, 13.818], [2.11, 2.164, 19.374], [3.329, 5.35, 23.769], [0.932, 3.601, 21.766], [0.893, 8.853, 23.724], [0.744, 3.605, 19.565], [9.949, 1.933, 16.615], [8.581, 8.852, 23.772], [9.707, 7.292, 19.225], [6.18, 3.606, 21.759], [4.073, 3.488, 19.158], [7.597, 1.18, 13.643], [0.922, 0.307, 19.596], [7.432, 3.604, 23.345], [3.335, 8.857, 23.768], [6.139, 8.855, 23.713], [4.771, 8.856, 22.238], [4.357, 8.426, 20.107], [10.023, 8.854, 22.249], [3.334, 1.854, 23.768], [3.449, 10.068, 15.052], [3.651, 3.604, 21.951], [6.457, 9.273, 19.022], [0.367, 0.469, 17.68], [4.765, 1.811, 20.111], [3.656, 7.104, 21.958], [4.446, 7.688, 15.635], [4.771, 1.856, 22.238], [7.435, 0.103, 23.345], [0.89, 1.855, 23.726], [10.023, 1.855, 22.25], [2.185, 3.602, 23.348], [4.737, 10.404, 19.418], [1.144, 7.051, 18.712], [8.904, 7.107, 21.953], [6.135, 5.355, 23.716], [2.185, 7.104, 23.349], [6.182, 7.102, 21.757], [0.934, 7.107, 21.765], [9.122, 1.422, 14.936], [3.655, 0.107, 21.952], [6.101, 5.454, 14.486], [7.919, 8.414, 15.902], [2.189, 0.104, 23.35], [5.191, 0.409, 17.562], [6.14, 7.288, 19.471], [8.768, 8.751, 17.995], [10.122, 1.911, 20.165], [2.428, 4.834, 19.502], [0.887, 5.358, 23.717], [8.01, 1.346, 17.564], [8.577, 5.357, 23.768], [4.768, 5.354, 22.24], [2.117, 3.62, 14.35], [6.139, 1.857, 23.712], [4.706, 5.693, 20.01], [6.006, 3.738, 18.481], [1.34, 6.686, 16.612], [10.296, 8.992, 20.133], [8.908, 0.104, 21.959], [0.933, 0.103, 21.769], [6.182, 0.103, 21.759], [7.154, 10.136, 17.122], [10.019, 5.357, 22.244], [10.281, 3.592, 12.555], [5.638, 7.019, 17.571], [6.727, 2.95, 14.12], [8.728, 9.514, 12.284], [1.267, 2.313, 15.869], [5.834, 2.63, 16.303], [8.812, 8.016, 16.826], [2.198, 1.948, 13.14], [4.297, 3.534, 14.457], [7.786, 9.616, 13.252], [4.478, 7.212, 16.926], [1.848, 7.988, 15.249], [2.693, 0.809, 16.731], [9.376, 8.332, 12.136], [7.85, 6.342, 19.344], [0.975, 6.81, 11.958], [0.736, 1.209, 11.002], [6.488, 7.611, 13.89], [9.75, 6.974, 16.917], [7.949, 3.772, 19.494]]}, "structure_after_r2SCAN": {"cell_angstrom": [10.5, 10.5, 29.0], "elements": "O O O O Si O Si O O O O O Si O O Si Si Si O Si Si O O O Si O Si O O Si O O O Si O O O O O Si Si O O Si O O O O O Si Si O O O O O O Si Si O Si O O O Si Si O O Si O O Si O O Hf Hf O O O O O O O O O Hf Hf O Hf O Hf Hf Hf Hf O O Hf O Hf O O O O O O O O Hf Hf O Hf Hf Hf O O O Hf O O O O O O Hf O Hf O O O O O O Hf Hf O O O Hf O O O O Hf Hf B O O B O La B O O O B O La O O O O La O La", "tags": "10110000110111101011100100001110110111110001000101110100000011100101001011211212112221121211122221221211121222221122222121121111121221211112221211111111111111111111", "positions_angstrom": [[3.51, 7.973, 10.382], [8.443, 6.073, 7.769], [6.917, 6.698, 11.802], [5.003, 9.856, 11.491], [9.724, 2.888, 8.251], [2.887, 0.908, 7.955], [4.263, 3.494, 6.923], [10.034, 6.24, 5.76], [0.619, 8.791, 10.179], [9.088, 0.256, 11.685], [4.219, 4.968, 6.256], [9.614, 6.577, 10.173], [3.765, 1.726, 9.099], [5.163, 5.909, 10.007], [2.514, 5.55, 10.263], [7.697, 0.242, 5.78], [2.197, 1.157, 11.682], [8.454, 5.959, 6.136], [6.64, 1.341, 11.647], [1.686, 5.403, 11.641], [5.722, 4.105, 13.526], [3.634, 6.554, 8.118], [2.22, 6.694, 5.954], [9.372, 2.681, 12.127], [1.938, 1.7, 6.869], [7.77, 4.581, 5.546], [6.352, 8.117, 6.04], [4.83, 7.526, 5.896], [7.601, 4.897, 9.99], [5.949, 0.35, 10.607], [5.773, 4.303, 11.928], [3.028, 2.708, 6.167], [8.92, 8.793, 8.842], [8.9, 5.498, 9.213], [8.655, 2.882, 7.063], [9.213, 1.913, 9.481], [6.731, 0.511, 15.132], [2.62, 5.024, 12.875], [3.198, 1.808, 10.598], [9.739, 1.57, 10.96], [7.491, 9.409, 8.424], [9.236, 10.458, 5.337], [0.541, 7.594, 7.854], [10.401, 7.627, 11.092], [6.641, 9.567, 5.308], [3.904, 3.24, 8.515], [10.012, 4.357, 8.885], [6.945, 9.814, 9.869], [6.643, 8.289, 7.623], [3.708, 6.494, 9.707], [6.391, 5.456, 10.942], [2.46, 10.046, 11.845], [7.672, 0.173, 7.415], [3.832, 8.097, 12.998], [0.144, 10.117, 7.622], [0.609, 8.67, 5.453], [5.844, 3.1, 6.752], [0.024, 8.908, 8.702], [0.727, 7.261, 6.254], [7.322, 1.73, 5.228], [3.372, 8.53, 14.502], [1.934, 5.022, 15.776], [0.495, 4.281, 11.473], [1.306, 0.767, 5.697], [0.179, 10.134, 5.991], [3.662, 8.997, 11.61], [0.671, 2.4, 7.67], [10.041, 3.496, 17.692], [3.73, 6.478, 6.52], [7.495, 7.1, 5.494], [5.192, 1.009, 9.32], [7.357, 3.101, 6.135], [10.162, 5.21, 19.828], [3.383, 6.994, 17.38], [7.546, 7.029, 23.016], [2.986, 6.747, 19.442], [2.851, 10.071, 18.681], [8.694, 1.779, 23.444], [3.88, 2.838, 17.119], [9.02, 3.53, 21.631], [0.192, 3.843, 13.79], [2.194, 2.081, 19.122], [3.444, 5.275, 23.442], [1.047, 3.526, 21.438], [1.008, 8.778, 23.397], [0.869, 3.563, 19.231], [10.079, 1.897, 16.331], [8.696, 8.777, 23.444], [9.788, 7.235, 18.917], [6.295, 3.531, 21.432], [4.188, 3.441, 18.899], [7.711, 1.204, 13.401], [1.019, 0.252, 19.271], [7.547, 3.529, 23.018], [3.45, 8.782, 23.44], [6.254, 8.78, 23.385], [4.886, 8.781, 21.911], [4.462, 8.348, 19.796], [10.138, 8.779, 21.922], [3.449, 1.779, 23.44], [3.618, 10.065, 14.757], [3.766, 3.529, 21.623], [6.556, 9.18, 18.716], [0.457, 0.4, 17.375], [4.879, 1.731, 19.806], [3.77, 7.03, 21.631], [4.512, 7.675, 15.395], [4.886, 1.781, 21.911], [7.55, 0.028, 23.017], [1.005, 1.78, 23.399], [10.137, 1.78, 21.923], [2.299, 3.528, 23.021], [4.842, 10.321, 19.119], [1.23, 6.998, 18.448], [9.019, 7.032, 21.626], [6.249, 5.28, 23.388], [2.299, 7.029, 23.022], [6.296, 7.028, 21.43], [1.048, 7.032, 21.437], [9.275, 1.282, 14.701], [3.769, 0.032, 21.624], [6.139, 5.396, 14.388], [8.013, 8.43, 15.64], [2.304, 0.029, 23.023], [5.307, 0.354, 17.294], [6.244, 7.187, 19.138], [8.906, 8.772, 17.717], [10.198, 1.853, 19.843], [2.526, 4.782, 19.196], [1.002, 5.283, 23.389], [8.093, 1.42, 17.375], [8.692, 5.282, 23.441], [4.883, 5.279, 21.913], [2.237, 3.622, 14.23], [6.253, 1.782, 23.384], [4.793, 5.625, 19.709], [6.105, 3.709, 18.247], [1.423, 6.693, 16.371], [10.386, 8.93, 19.833], [9.022, 0.029, 21.632], [1.048, 0.028, 21.442], [6.297, 0.028, 21.431], [7.291, 10.16, 16.87], [10.133, 5.282, 21.917], [10.358, 3.64, 12.517], [5.732, 6.892, 17.253], [6.865, 2.964, 13.933], [8.714, 9.527, 12.212], [1.406, 2.318, 15.723], [5.958, 2.615, 16.084], [8.918, 8.033, 16.552], [2.229, 1.949, 13.06], [4.393, 3.447, 14.274], [7.657, 9.617, 13.042], [4.561, 7.156, 16.66], [1.932, 8.046, 15.054], [2.813, 0.737, 16.448], [9.398, 8.371, 12.112], [7.962, 6.294, 19.018], [0.995, 6.853, 11.969], [0.791, 1.286, 10.899], [6.548, 7.55, 13.752], [9.831, 6.97, 16.628], [8.097, 3.537, 19.14]]}, "run_times": ["melt and quench of 2 cells with the learned potential PET-MAD, 64 runs (164 atoms): 2,577 to 6,967 s each on 4 vCPUs (AMD EPYC, Intel Xeon).", "r²SCAN relaxation, 128 runs (164 atoms): 108 to 1,309 s each on 16 vCPUs (AMD EPYC, Intel Xeon).", "HSE06 single point, 4 runs (164 atoms): 462 to 639 s each on 16 vCPUs (AMD EPYC)."]}